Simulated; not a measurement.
{"formula": "Cs2LiVS4", "space_group": "Fddd", "property": "Bader charges", "method": {"name": "r²SCAN+rVV10, with Bader's analysis of the density", "program": "our DFT code", "known_error": "In our tests on over 100 crystals, our DFT code's and VASP's mean charges of an element differed by 0.01 e in the median, and by about 0.3 e at most, in perchlorates, where our DFT code's match a calculation with all the electrons."}, "notes": ["A Bader charge is not an oxidation state: in a salt it's usually smaller, and in an alloy it also counts how the atoms share the space.", "Our own script averages the atoms' charges, and gives any maximum of the density on a bond between two like atoms of a non-metal or metalloid to those atoms.", "The remaining notes are on the crystal's structure and ground state.", "The gap in r²SCAN+rVV10 is typically 20 to 30% too narrow, by our tests."], "structure": {"origin_choice": 2, "cell": {"a": 5.831, "b": 13.601, "c": 24.207}, "sites": [["Cs", "16g", 0.125, 0.125, 0.4475], ["Li", "8a", 0.125, 0.125, 0.125], ["V", "8b", 0.125, 0.125, 0.625], ["S", "32h", 0.0921, 0.2847, 0.9257]], "relaxed_in": "r²SCAN+rVV10", "starting_structure": "a measured one from the Crystallography Open Database"}, "values": {"mean_charges_e": {"Cs": 0.83, "Li": 0.87, "V": 1.61, "S": -1.03}, "mean_basin_volumes_Å3": {"Cs": 38.5, "Li": 3.5, "V": 9.6, "S": 37.2}}, "ground_state": {"method": "r²SCAN+rVV10", "program": "our DFT code", "energy_above_hull_meV_per_atom": 0, "magnetic_order": "none"}, "run_times": {"this_property": ["Our DFT code, r²SCAN+rVV10 single point with Bader charges (16 atoms, 80 k-points): 12 s on 16 vCPUs (AMD EPYC)."]}}